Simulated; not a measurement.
{"formula": "YCr4Al8", "space_group": "I4/mmm", "property": "phonon-limited electrical resistivity", "method": {"name": "An attempt at harmonic phonons and their coupling to each spin's electrons by linear response in PBEsol, without spin–orbit coupling, and then at the Boltzmann equation with the spins held as they came out, whose result our own script scales to the converged plasma energies", "program": "dft"}, "notes": ["Magnons and disorder of the spins are left out. They add to the resistivity and mix the two spins' currents, the more so the nearer the ordering temperature is, which isn't calculated here.", "These numbers are for spins that are held in order, which can itself make directions differ. If the real crystal orders only below 300 K, or not at all, then at 300 K its current isn't polarised, and any disordered moments may scatter more than the phonons do.", "It's in PBEsol since the DFT code's linear response in r²SCAN doesn't take magnets.", "The remaining notes are on the crystal's structure and ground state.", "r²SCAN can give a metal moments that are too large, or that the real one lacks, and can choose the wrong order."], "caution": "Some of these results are doubtful; see the notes after them.", "structure": {"cell": {"a": 9.014, "c": 5.191}, "sites": [["Y", "2a", 0, 0, 0], ["Cr", "8f", 0.25, 0.25, 0.25], ["Al", "8i", 0.3487, 0, 0], ["Al", "8j", 0.2742, 0.5, 0]], "relaxed_in": "r²SCAN", "starting_structure": "a calculated one from the Materials Project"}, "values": {"resistivity_300K_microohm_cm": null}, "ground_state": {"method": "r²SCAN", "program": "dft", "energy_above_hull_meV_per_atom": 0, "magnetic_order": "antiferromagnetic"}, "notes_on_the_results": {"notes": ["No value is given. PBEsol loses or turns 43% of its moments, so the response would be of another state than the ground state's. Either state may be the real one.", "The run's numbers follow all the same. They may be far off.", "The DFT code relaxed the crystal again in PBEsol, starting from the ground state's magnetic order, where its volume is 5.8% smaller. The moments within its atoms' spheres are 43% below the ground state's. Linear response gave its harmonic phonons and their coupling to each spin's electrons, on a mesh that stands for a supercell 13 Å wide.", "With the spins held as they came out, the Boltzmann equation gives a perfect crystal 115 μΩ cm from phonons at 300 K, as the inverse of its mean conductivity. It is 85.2 in the plane of a and b, and 394 along c. The mean free path, weighted by the current, is 2.51 nm. That is so short that a real crystal's resistivity would begin to saturate.", "Carriers, in PBEsol: those of each spin have a plasma energy of 1.51 eV and 0.32 states per eV per atom, with λ = 0.50 and λ_tr = 0.49. λ_tr counts each collision by how much it turns the current.", "The two spins conduct alike along every direction, so the current isn't polarised.", "By Drude's formula, the resistivity is scaled from the plasma energies on the Fermi surface's mesh to the converged ones. On half as many points along each axis of that mesh, it differs by up to 9%. For any spin that carries much of the current, the full mesh's density of states is within 3% of the converged one. The phonons' own mesh wasn't refined. At q = (0.5, 0, 0), q = (0.5, 0, 0.5), q = (0.5, 0.5, 0) and q = (0.5, 0.5, 0.5) in the reciprocal axes of the cell that is given, where a distortion would double the magnetic cell, the phonons are merely interpolated, so an instability there could be missed."], "on_the_method": {"known_error": "It leaves out magnons and disorder of the spins, and in our tests it gave 0.24 to 0.79 times the measured resistivities of seven magnets that are ordered at 300 K, and Fe's current a polarisation of 21%, against 77% measured in a film (arXiv:2412.20531). Those runs had passed the checks that this one failed."}}, "run_times": {"this_property": ["PBEsol single point (26 atoms, 24 k-points, spin-polarised): 16 s on 4 vCPUs (AMD EPYC).", "PBEsol single point (26 atoms, 250 k-points, spin-polarised): 16 s on 16 vCPUs (AMD EPYC).", "PBEsol relaxation (26 atoms, 80 k-points, spin-polarised, 6 steps): 19 s on 16 vCPUs (AMD EPYC).", "PBEsol DFPT electron–phonon coupling with its ground state and Boltzmann resistivity (26 atoms, 108 k-points, 4-point q-mesh, 2,048-point fine k- and q-mesh, spin-polarised): 58 min on 60 vCPUs (Intel Xeon).", "Together these used 59 vCPU-hours."]}}